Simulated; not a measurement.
{"formula": "V4Cr2C3As3", "space_group": "C2/c", "property": "altermagnetism and spin splitting", "method": {"name": "r²SCAN", "program": "dft", "known_error": "Its classing of a given order agreed with a second analysis for all 137 antiferromagnets in our tests, so it is as sure as the calculated order and structure."}, "notes": ["In the calculated order, spins are opposed in all of the Cr–Cr pairs at 2.71 Å and in none at 3.59 Å. The real crystal's pattern can be another.", "The remaining notes are on the crystal's structure and ground state.", "r²SCAN puts the magnetic metals Cr, Fe and Co too low in energy beside many of their compounds, so one that has been made can seem unstable, most of all where that element is among its competing phases.", "r²SCAN can give a metal moments that are too large, or that the real one lacks, and can choose the wrong order."], "structure": {"cell": {"a": 9.297, "b": 5.363, "c": 11.727, "beta": 105.36}, "sites": [["V", "8f", 0.1143, 0.0867, 0.0914], ["V", "8f", 0.2214, 0.0806, 0.4083], ["Cr", "8f", 0.0504, 0.4178, 0.9086], ["C", "4c", 0.25, 0.25, 0], ["C", "8f", 0.0848, 0.2475, 0.4997], ["As", "4e", 0, 0.9107, 0.25], ["As", "8f", 0.1633, 0.4199, 0.2499]], "relaxed_in": "r²SCAN", "starting_structure": "a calculated one from the Open Quantum Materials Database"}, "values": {"is_altermagnet": false, "largest_spin_moment_within_a_sphere_μB": 1.78, "best_other_order_less_best_altermagnet_meV_per_magnetic_atom": -137}, "ground_state": {"method": "r²SCAN", "program": "dft", "energy_above_hull_meV_per_atom": 117, "magnetic_order": "antiferromagnetic"}, "notes_on_the_results": {"notes": ["It isn't an altermagnet, since a translation takes one spin's atoms to the other's, which makes the two spins' bands the same at every k-point. Of the orders that were searched, the best altermagnet lies 137 meV per Cr higher. That compares the best order of each sort on the structure and k-points of the search's rougher runs, and so leaves out what each gains by relaxing."]}}